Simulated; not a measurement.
{"property": "capture of carriers at a defect's level", "host": "monoclinic HfO₂", "formula": "HfO2", "space_group": "P2_1/c", "defect": "Al on a site of Hf next to Si on a site of Hf", "symbol": "Al_Hf–Si_Hf", "level": "(-1/-2)", "method": "Every value is calculated by DFT, and not measured, in our plane-wave PAW DFT code. Each is under its method's name: the screened hybrid HSE06; DD-r²SCAN, which is r²SCAN with a share of 1/ε∞ = 0.22 of unscreened exact exchange; the middle-range hybrid HISS; or plain r²SCAN, whose gap is too narrow. The cell has 144 sites, on r²SCAN's lattice, with one mean-value k-point and smooth cutoffs centred on 510 eV (HSE06 and HISS) and 540 eV (DD-r²SCAN and r²SCAN). Each charge's start came from a search of many sites, shapes and spins in r²SCAN and HSE06, on an earlier build. HSE06 relaxed those starts. To find two states that a downhill path joins, one charge's structure is then given the other charge and relaxed. Each method relaxed both states at those spins, and followed each along the line through the minima, with closed shells kept unpolarised. Lower electronic states were searched for at both minima's structures, and not at the other points. The points take a looser SCF tolerance than the default, which moved a test's energy by under 0.2 meV. Where the carrier leaves its orbital on the defect, the difference of the two curves is extended as a straight line. Levels have Kumagai and Oba's correction (Phys. Rev. B 89, 195205), and count from that method's own band edges. The ions beyond the cell are added, as a second vibration that a point charge displaces, to the relaxation energies, Huang–Rhys factors, light, barriers and cross-sections. Cross-sections follow Alkauskas, Yan and Van de Walle (Phys. Rev. B 90, 075202), on each method's anharmonic curves. All take HSE06's electron–phonon coupling with the bands within 26 meV of the edge, uncorrected for the cell's charge, and a point charge's Sommerfeld factor at HSE06's harmonic mean mass. That analysis is by our own code. There is no spin–orbit coupling, dispersion term, vibrational entropy or narrowing of the gap by vibrations.", "lab_check": {"result": "This kind missed most of the marks that were set before it was compared with measurements. Only its levels passed. The figures are HSE06's, mostly for Si, Ge and GaN, and no gate oxide or silicon nitride was checked.", "levels": "Passed in HSE06 and DD-r²SCAN, and missed in the other two. 55 of 57 were found, and missed by 0.13 eV on average (10% of the gap), and by up to 0.67. DD-r²SCAN's missed by 0.13, HISS's by 0.18 and r²SCAN's by 0.28. Differences within a host missed by 0.14 eV, which is 90% of their mean size, though those over 0.2 eV had the right sign in 93% of pairs. The only three in oxides (Ga₂O₃ and ZnO) were all about 0.4 eV too shallow (34 to 71% of their depth). HSE06's gaps of GaN and AlN are 8% too narrow, and the other hybrids' 5 to 16% too wide. Oxides' gaps may be further off.", "relaxation_energies": "Missed. 20 were too large by 0.17 eV on average (53% of the measured mean), as an offset and not a factor, and the other hybrids' were larger still. In GaN about 0.07 eV of that comes from how the measured ones are defined. Changes within a host were good to 28%, and those over 0.1 eV had the right sign in 96% of pairs. Ten phonon energies were 37% too low, largely as they leave out the ions beyond the cell.", "light": "Missed. All 16 energies were too low, by 0.45 eV on average (17%; DD-r²SCAN's missed by 12% and HISS's by 11%) and by up to 1.3 in ZnO, though changes over 0.2 eV within a host all had the right sign. Ten widths in GaN were within 11% on average, but their order was unreliable.", "cross_sections": "Missed badly. 30 of 44 got a value. The 16 that release under three times their relaxation energy were off by a median factor of 10, and by up to 10⁵. The other 14 were off by a median factor of about 6,000, and by up to 10¹⁰ or more, nearly all too low, as were all 7 at attractive centres.", "barriers": "Missed. The cross-sections' own had a value for only 11, which missed by 0.02 eV on average, or as much as their size. Of the 16 classical barriers on the curves, 8 were under 0.1 eV, and the rest were 0.12 to 2.3 eV. So a high barrier or a small cross-section here doesn't show that the real capture is slow."}, "known_error": "A random sample, of 69 levels of 25 defects, was repeated in HSE06 in a cell about twice as large, at one k-point. In gaps over 2 eV the levels moved by 0.3% of the gap on average, the relaxation energies by 1.5% of their mean and the barriers by 5% of theirs. In narrower gaps those were 1.3%, 7% and 27%, the last mostly in a few cases. Cross-sections typically moved under twofold, but at worst by over 10⁵ (in Ge). By the later, fuller set of those repeats, about one in nine distances between the minima, and one in seven Huang–Rhys factors, moved by 10% or more. Searching 26 crossings in all coordinates changed their barriers by about 20% of their mean, and lowered 5 by over 0.1 eV. In a small cell, VASP's HSE06 repeated 172 sums of the two relaxation energies to 0.3% of their mean in the wider gaps, and to 0.5% in the narrower. In one more it ended in another electronic state, and was 55% higher. A barrier that rests on an extended curve is rough. Searching 61 defects again, with three times the random moves, found a lower state at 7 of their 183 stable charges (4%).", "definitions": "Q is the mass-weighted distance along the straight line from the higher charge's minimum (x = 0) to the lower's (x = 1). A charge's relaxation energy is its energy at the other's structure above its own minimum. Its phonon energy is from the cell's curvature along Q about that minimum, and its Huang–Rhys factor counts the phonons in its relaxation. A barrier on the curves is the least classical energy at which the two states meet, with the carrier at its band's edge. Tunnelling or a crossing off the line can make a real activation energy far lower, and a repulsive centre's field adds to it. Marcus's is (released − λ)²/4λ, for the mean relaxation energy λ, where the two are within twofold. A capture is inverted if it releases more than the final charge's relaxation energy. Light's energies are vertical ones, between the level and that band's edge. They're given where they lie in the gap and both charges keep the carrier on the defect, and don't show that it glows. A width is at half height, for a Gaussian. It takes one vibration along the line for all those in the cell, and so is narrower than they would give wherever soft and stiff ones both take part. A cross-section is for direct capture by many phonons alone, into one final structure, and is the coefficient over √(3kT/m), with the density-of-states mass. It leaves out capture through excited or hydrogen-like states, other vibrations, Auger capture and light, so a real one can be far larger. The carrier is taken to be in its band, though many oxides trap holes by themselves. A host's atom between the sites, with an empty site beside it, has sometimes just swung aside by about 1 Å, with its bonds whole. A small v is a vacancy.", "notes_with_values_in_HSE06_unless_they_name_another_method": ["In this host HSE06 traps a hole with no defect, about 0.11 eV from its band's edge. So a defect binds one only by as much as its level is deeper than that.", "Some of these results are doubtful; see the notes after them."], "band_gap_eV": {"HSE06": 5.72, "DD-r²SCAN": 6.58, "HISS": 6.58, "r²SCAN": 4.59}, "level_above_valence_band_eV": {"HSE06": 4.84, "DD-r²SCAN": 5.17, "HISS": 5.41, "r²SCAN": 4.0}, "distance_between_the_minima_u½Å": {"HSE06": 5.75, "DD-r²SCAN": 5.98, "HISS": 5.99, "r²SCAN": 5.62}, "longest_move_of_an_atom_Å": {"HSE06": 0.53, "DD-r²SCAN": 0.55, "HISS": 0.55, "r²SCAN": 0.53}, "part_of_each_relaxation_energy_from_ions_beyond_the_cell_eV": 0.28, "states": [{"charge": -1, "net_spin_μB": 0, "structure_in_HSE06": "One Al lies on a 7-fold site of Hf, with 6 O at 1.88 to 2.12 Å and 1 Si at 2.72 Å. One Si lies 0.58 Å from a 7-fold site of Hf, with 5 O at 1.68 to 1.93 Å and 1 Al at 2.72 Å. Those two atoms are 2.72 Å apart.", "relaxation_energy_eV": {"HSE06": 2.07, "DD-r²SCAN": 2.11, "HISS": 2.2, "r²SCAN": 1.92}, "phonon_energy_meV": {"HSE06": 40, "DD-r²SCAN": 40, "HISS": 41, "r²SCAN": 39}, "Huang_Rhys_factor": {"HSE06": 49.0, "DD-r²SCAN": 49.0, "HISS": 51.0, "r²SCAN": 46.0}}, {"charge": -2, "net_spin_μB": 1, "structure_in_HSE06": "One Al lies on a 7-fold site of Hf, with 6 O at 1.89 to 2.24 Å and 1 Si at 2.71 Å. One Si lies 0.64 Å from a 7-fold site of Hf, with 3 O at 1.65 to 1.68 Å and 1 Al at 2.71 Å. Those two atoms are 2.71 Å apart.", "relaxation_is_a_rough_one_from_an_extended_curve_in": "HSE06, DD-r²SCAN, HISS and r²SCAN", "relaxation_energy_eV": {"HSE06": 1.88, "DD-r²SCAN": 2.18, "HISS": 2.33, "r²SCAN": 1.65}, "phonon_energy_meV": {"HSE06": 24, "DD-r²SCAN": 24, "HISS": 25, "r²SCAN": 23}, "Huang_Rhys_factor": {"HSE06": 71.0, "DD-r²SCAN": 81.0, "HISS": 85.0, "r²SCAN": 62.0}}], "electron_capture": {"reaction": "Al_Hf–Si_Hf(-1) + e⁻ → Al_Hf–Si_Hf(-2)", "centre": "repulsive", "energy_released_eV": {"HSE06": 0.87, "DD-r²SCAN": 1.41, "HISS": 1.17, "r²SCAN": 0.58}, "barrier_rests_on_an_extended_curve_in": "HSE06, DD-r²SCAN, HISS and r²SCAN", "Marcus's_barrier_eV": {"HSE06": 0.15, "DD-r²SCAN": 0.06, "HISS": 0.13, "r²SCAN": 0.2}, "absorbed_light_that_frees_the_carrier_eV": {"HSE06": 2.94, "DD-r²SCAN": 3.52, "HISS": 3.37, "r²SCAN": 2.5}, "direct_multiphonon_cross_section_at_300_K_cm²": {"HSE06": 7.3e-20, "DD-r²SCAN": 4.9e-18, "HISS": 3.9e-20, "r²SCAN": 7.1e-21}, "its_range_among_the_hybrids_in_decades": 2.1, "in_HSE06": {"coupling_eV_per_u½Å": 0.022, "coupling_taken_at": "Al_Hf–Si_Hf(-2)", "Sommerfeld_factor_at_300_K": 0.009, "coefficient_at_300_K_cm³_per_s": 6.9e-13, "cross_section_cm²": {"150 K": 9.8e-23, "450 K": 1.4e-18}, "its_activation_energy_near_300_K_eV": 0.21}}, "hole_capture": {"reaction": "Al_Hf–Si_Hf(-2) + h⁺ → Al_Hf–Si_Hf(-1)", "centre": "attractive", "energy_released_eV": {"HSE06": 4.84, "DD-r²SCAN": 5.17, "HISS": 5.41, "r²SCAN": 4.0}, "barrier_on_the_curves_eV": {"HSE06": "not found, as the level stops moving", "DD-r²SCAN": "not found, as the level stops moving", "HISS": "not found, as the level stops moving", "r²SCAN": "not found, as the level stops moving"}, "Marcus's_barrier_eV": {"HSE06": 1.04, "DD-r²SCAN": 1.07, "HISS": 1.09, "r²SCAN": 0.69}, "emitted_light_eV": {"HSE06": 2.78, "DD-r²SCAN": 3.06, "HISS": 3.21, "r²SCAN": 2.08}, "its_width_at_0_K_eV": {"HSE06": 0.44, "DD-r²SCAN": 0.43, "HISS": 0.44, "r²SCAN": 0.43}, "no_cross_section": "The curves give none."}, "agreement_between_methods": {"the_level_lies": {"in the gap's upper half": "HSE06, DD-r²SCAN, HISS and r²SCAN"}, "the_electron's_capture_is": {"not inverted": "HSE06, DD-r²SCAN, HISS and r²SCAN"}, "the_hole's_capture_is": {"inverted": "HSE06, DD-r²SCAN, HISS and r²SCAN"}, "range_of_λ_among_the_hybrids_as_percent_of_its_mean": 14}, "atoms_in_HSE06": {"orbital_that_takes_the_carrier": "By Löwdin's projections at x = 0.4 and one k-point, which can make like atoms differ, it has 48% on Si1 (mostly s) and 6% on Hf2 (mostly d), and 4% on the half of the atoms that is furthest from the defect.", "bonds_and_near_distances_that_change_most_Å_from_-1_to_-2": ["O6–Si1 1.926 → 2.741", "O4–Si1 1.822 → 2.637", "O6–Hf3 2.393 → 2.156", "Hf2–O4 2.373 → 2.153", "O6–Hf4 2.212 → 2.050", "O4–Hf1 2.278 → 2.130"], "columns": "atom | place at x = 0, in Å from the defect's middle | move to x = 1, in Å | moments at x = 0 and 1, in μB | Bader charges likewise", "nearest_atoms": ["Al1 | 1.08 0.23 0.79 | -0.02 0.03 0.02 | 0.00 0.01 | 2.59 2.59", "Si1 | -1.08 -0.23 -0.79 | 0.31 -0.10 -0.30 | 0.00 0.56 | 3.26 2.51", "O1 | -0.48 -0.79 0.67 | -0.02 -0.04 -0.18 | 0.00 0.04 | -1.60 -1.61", "O2 | 0.24 0.84 -0.96 | 0.19 -0.03 -0.05 | 0.00 0.06 | -1.57 -1.60", "O3 | -0.39 -1.44 -1.88 | 0.22 -0.15 -0.12 | 0.00 0.06 | -1.52 -1.55", "O4 | -2.60 -1.17 -0.45 | -0.42 -0.19 0.26 | 0.00 0.04 | -1.51 -1.39", "O5 | 0.09 1.68 1.59 | -0.04 -0.01 -0.02 | 0.00 0.00 | -1.46 -1.49", "O6 | -2.19 1.21 -0.17 | -0.33 0.29 0.13 | 0.00 0.03 | -1.49 -1.37", "O7 | 2.52 1.31 0.01 | 0.05 0.01 0.01 | 0.00 0.00 | -1.50 -1.49", "O8 | 1.77 -0.99 2.22 | -0.02 0.02 -0.04 | 0.00 0.00 | -1.49 -1.50", "O9 | 2.14 -1.23 -0.31 | 0.05 -0.06 -0.04 | 0.00 0.00 | -1.45 -1.43", "O10 | 2.41 1.50 2.69 | -0.02 -0.01 -0.01 | 0.00 0.00 | -1.38 -1.39", "O11 | -2.05 1.36 -2.84 | -0.03 0.08 0.00 | 0.00 0.04 | -1.37 -1.36", "Hf1 | -1.75 -2.33 1.32 | -0.07 0.04 -0.02 | 0.00 0.01 | 2.77 2.77", "Hf2 | -3.95 0.30 0.84 | -0.01 -0.02 0.00 | 0.00 0.01 | 2.76 2.77", "Hf3 | -3.50 2.38 -1.79 | -0.03 0.01 0.07 | 0.00 0.01 | 2.77 2.77", "Hf4 | -1.64 2.78 1.28 | -0.07 0.04 0.01 | 0.00 0.01 | 2.77 2.76"]}, "curves_in_HSE06": {"columns": "x | Q in u½Å | the cell's energy in eV above its own minimum, of Al_Hf–Si_Hf(-1) | of Al_Hf–Si_Hf(-2). Brackets mark a point that the curve leaves out, as one charge's electrons are changing their state there or before it, and a dash one that wasn't obtained.", "points": ["-0.48 | -2.76 | 2.660 | (3.745)", "-0.38 | -2.19 | 1.448 | (2.537)", "-0.27 | -1.56 | 0.631 | (1.722)", "-0.19 | -1.10 | 0.279 | (1.368)", "0.00 | 0.00 | 0.000 | (1.048)", "0.20 | 1.15 | 0.175 | (0.935)", "0.40 | 2.30 | 0.542 | 0.648", "0.60 | 3.45 | 0.960 | 0.320", "0.80 | 4.60 | 1.375 | 0.085", "1.00 | 5.75 | 1.783 | 0.000", "1.26 | 7.24 | 2.349 | 0.156", "1.51 | 8.66 | 3.000 | 0.607", "1.76 | 10.14 | 3.880 | 1.401", "2.04 | 11.70 | 5.101 | 2.598"]}, "host_crystal": {"primitive_cell_Å": ["5.1136 0.0000 -0.0068", "0.0000 5.1816 0.0000", "-0.8647 0.0000 5.2237"], "supercell_matrix": [[-1, 2, -1], [1, 2, 1], [2, -1, -1]], "nearest_image_Å": 12.4, "means_over_directions_in_r²SCAN": {"optical_permittivity": 4.55, "static_permittivity": 17.6, "mean_longitudinal_optical_phonon_meV": 83}, "masses_of_one_band_and_valley_in_HSE06": {"electron": {"density_of_states": 1.6, "harmonic_mean": 1.3}, "hole": {"density_of_states": 3.1, "harmonic_mean": 2.7}}}, "notes_on_the_results": {"notes_with_values_in_HSE06_unless_they_name_another_method": ["This Al_Hf–Si_Hf(-1) lies 0.61 eV above the lowest that was found at that charge, and so is metastable. The level between the two charges' lowest states is at 5.46 eV from the valence band's edge.", "Al_Hf–Si_Hf(-2) is never the lowest charge (a negative U), by at least 0.19 eV: -1 and -3 are equal at 5.27 eV from the valence band's edge.", "In HSE06, DD-r²SCAN, HISS and r²SCAN the level stops moving along the line before it reaches the valence band. An excited state, which an extended curve may follow, or other motions could still take it there, so this doesn't show that holes are captured slowly.", "In DD-r²SCAN and HISS the carrier changes its orbital on the defect between the minima. The curves keep to one orbital, so barriers beyond that change are less sure."]}, "run_times": ["HSE06 relaxation and search for lower electronic states in our DFT code, 4 runs (144 atoms): 30 to 58 s each on one H100.", "HSE06 in our DFT code: both charges' relaxations, the points of both curves, and the searches for lower electronic states (144 atoms): 270 s on one H100.", "HSE06 relaxation of the perfect supercell, and band edges in the primitive cell, in our DFT code (144 atoms): 19 s on one H200.", "HSE06 electron–phonon couplings with the band edges in our DFT code (144 atoms): 108 s on one H100.", "DD-r²SCAN in our DFT code: both charges' relaxations, the points of both curves, and the searches for lower electronic states (144 atoms): 357 s on one H100.", "DD-r²SCAN relaxation of the perfect supercell, and band edges in the primitive cell, in our DFT code (144 atoms): 17 s on one H200.", "HISS in our DFT code: both charges' relaxations, the points of both curves, and the searches for lower electronic states (144 atoms): 343 s on one H100.", "HISS relaxation of the perfect supercell, and band edges in the primitive cell, in our DFT code (144 atoms): 49 s on one H200.", "r²SCAN in our DFT code: both charges' relaxations, the points of both curves, and the searches for lower electronic states (144 atoms): 1,260 s on 32 vCPUs (Intel Xeon 6975P-C).", "r²SCAN relaxation of the perfect supercell, and band edges in the primitive cell, in our DFT code (144 atoms): 20 s on 32 vCPUs (AMD EPYC)."]}